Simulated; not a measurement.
{"formula": "Y2H2BrCl3", "space_group": "P3m1", "property": "electric field gradients and quadrupole couplings", "method": {"name": "r²SCAN+rVV10", "program": "dft", "known_error": "In our tests on 74 crystals, 83 quadrupole couplings of various elements lay typically 10% from the measured ones, and within 25% four times in five, though small ones can be far off."}, "notes": ["The gradients are for atoms at rest. Vzz is the tensor's principal value of largest size. A coupling is the size of eQVzz/h, for the isotope's tabulated quadrupole moment Q (Stone, IAEA, INDC(NDS)-0833, 2021). A site's number counts its element's sites in the structure's order.", "Our tests had no ²H.", "The remaining notes are on the crystal's structure and ground state.", "The gap of a halide in r²SCAN+rVV10 is typically 25 to 35% too narrow, by our tests."], "values": {"sites": {"Y1": {"Vzz_1e21_V_per_m2": 5.41, "asymmetry": 0.0}, "Y2": {"Vzz_1e21_V_per_m2": 6.26, "asymmetry": 0.0}, "H1": {"Vzz_1e21_V_per_m2": -0.55, "asymmetry": 0.0, "isotope": "2H", "quadrupole_coupling_size_MHz": 0.038, "highest_NQR_line_MHz": 0.028}, "H2": {"Vzz_1e21_V_per_m2": -0.55, "asymmetry": 0.0, "isotope": "2H", "quadrupole_coupling_size_MHz": 0.038, "highest_NQR_line_MHz": 0.028}, "Br": {"Vzz_1e21_V_per_m2": 5.45, "asymmetry": 0.0, "isotope": "79Br", "quadrupole_coupling_size_MHz": 40.7, "highest_NQR_line_MHz": 20.3}, "Cl1": {"Vzz_1e21_V_per_m2": 0.63, "asymmetry": 0.0, "Vzz_axis": "along c", "isotope": "35Cl", "quadrupole_coupling_size_MHz": 1.24, "highest_NQR_line_MHz": 0.622}, "Cl2": {"Vzz_1e21_V_per_m2": 0.31, "asymmetry": 0.0, "Vzz_axis": "along c", "isotope": "35Cl", "quadrupole_coupling_size_MHz": 0.612, "highest_NQR_line_MHz": 0.306}, "Cl3": {"Vzz_1e21_V_per_m2": 0.34, "asymmetry": 0.0, "Vzz_axis": "along c", "isotope": "35Cl", "quadrupole_coupling_size_MHz": 0.669, "highest_NQR_line_MHz": 0.335}}}, "structure": {"cell": {"a": 3.751, "c": 13.212}, "sites": [["Y", "1a", 0, 0, 0], ["Y", "1a", 0, 0, 0.4877], ["H", "1b", "1/3", "2/3", 0.4878], ["H", "1c", "2/3", "1/3", 0.9984], ["Br", "1b", "1/3", "2/3", 0.8534], ["Cl", "1b", "1/3", "2/3", 0.1314], ["Cl", "1c", "2/3", "1/3", 0.3557], ["Cl", "1c", "2/3", "1/3", 0.6198]], "relaxed_in": "r²SCAN+rVV10", "starting_structure": "a calculated one from the Open Quantum Materials Database"}, "ground_state": {"method": "r²SCAN+rVV10", "program": "dft", "energy_above_hull_meV_per_atom": 1, "magnetic_order": "none"}, "notes_on_the_results": {"notes": ["By Löwdin's projections, Cl1's p orbital along the axis of Vzz holds 1.80 electrons, and the two across it 1.81 each on average; Cl2's p orbital along the axis of Vzz holds 1.80 electrons, and the two across it 1.81 each on average; Cl3's p orbital along the axis of Vzz holds 1.80 electrons, and the two across it 1.81 each on average. These counts move charge from anions to cations, so they compare only between sites with like neighbours, and to about 0.03 electron. In our tests an imbalance of under 0.2 electron followed the gradient poorly."]}, "run_times": {"this_property": ["r²SCAN+rVV10 single point with electric field gradients (8 atoms, 300 k-points): 6 s on 4 vCPUs (AMD EPYC).", "r²SCAN+rVV10 single point (8 atoms, 300 k-points): 14 s on 4 vCPUs (AMD EPYC).", "Together these used 80 vCPU-seconds."]}}